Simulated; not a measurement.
{"formula": "Ta5Ru6Sn", "space_group": "P2/m", "property": "electric field gradients and quadrupole couplings", "method": {"name": "r²SCAN", "program": "dft", "known_error": "In our tests on 74 crystals, 83 quadrupole couplings of various elements lay typically 10% from the measured ones, and within 25% four times in five, though small ones can be far off."}, "notes": ["The gradients are for atoms at rest. Vzz is the tensor's principal value of largest size. A coupling is the size of eQVzz/h, for the isotope's tabulated quadrupole moment Q (Stone, IAEA, INDC(NDS)-0833, 2021). A site's number counts its element's sites in the structure's order.", "Spin–orbit coupling is left out, which can move the gradients at and beside Ta and Sn. In our tests it moved some heavy elements' by next to nothing, and Bi's in Bi₂Se₃ by over half."], "caution": "Some of these results are doubtful; see the notes after them.", "values": {"sites": {"Ta1": {"Vzz_1e21_V_per_m2": 13.0, "asymmetry": 0.49, "isotope": "181Ta", "quadrupole_coupling_size_MHz": 998, "highest_NQR_line_MHz": 209}, "Ta2": {"Vzz_1e21_V_per_m2": 1.06, "asymmetry": 0.45, "isotope": "181Ta", "quadrupole_coupling_size_MHz": 81.1, "highest_NQR_line_MHz": 17.0}, "Ta3": {"Vzz_1e21_V_per_m2": 6.3, "asymmetry": 0.42, "isotope": "181Ta", "quadrupole_coupling_size_MHz": 483, "highest_NQR_line_MHz": 102}, "Ru1": {"Vzz_1e21_V_per_m2": 3.05, "asymmetry": 0.61, "Vzz_axis": "at 35° to its shortest bond (to Ta)", "isotope": "101Ru", "quadrupole_coupling_size_MHz": 33.9, "highest_NQR_line_MHz": 9.57}, "Ru2": {"Vzz_1e21_V_per_m2": -2.2, "asymmetry": 0.79, "Vzz_axis": "at 51° to its shortest bond (to Ta)", "isotope": "101Ru", "quadrupole_coupling_size_MHz": 24.5, "highest_NQR_line_MHz": 6.7}, "Sn": {"Vzz_1e21_V_per_m2": 2.76, "asymmetry": 0.2}}}, "structure": {"cell": {"a": 4.53, "b": 6.099, "c": 7.065, "beta": 103.75}, "sites": [["Ta", "1a", 0, 0, 0], ["Ta", "2m", 0.3538, 0, 0.6574], ["Ta", "2n", 0.3529, 0.5, 0.6585], ["Ru", "2j", 0.5, 0.2453, 0], ["Ru", "4o", 0.13, 0.2477, 0.3216], ["Sn", "1b", 0, 0.5, 0]], "relaxed_in": "r²SCAN", "starting_structure": "a calculated one from the Alexandria database"}, "ground_state": {"method": "r²SCAN", "program": "dft", "energy_above_hull_meV_per_atom": 42, "magnetic_order": "none"}, "notes_on_the_results": {"notes": ["By Löwdin's projections, Ru1's d orbitals hold 7.43 electrons, and dxy + dx²−y² − (dxz + dyz)/2 − dz² is +0.01, with z along the axis of Vzz; Ru2's d orbitals hold 7.37 electrons, and dxy + dx²−y² − (dxz + dyz)/2 − dz² is −0.09, with z along the axis of Vzz. These counts move charge from anions to cations, so they compare only between sites with like neighbours, and to about 0.03 electron. A positive imbalance makes Vzz more positive, but uneven p orbitals, which aren't counted, often outweigh it.", "At Ta1, Ta2, Ta3 and Sn, a coarser mesh of k-points may change the gradient by up to a quarter, or by 0.04 × 10²¹ V/m² where it is small."]}, "run_times": {"this_property": ["r²SCAN single point with electric field gradients, 2 runs (12 atoms): 15 s (504 k-points) and 27 s (980 k-points) on 16 vCPUs (AMD EPYC).", "r²SCAN single point (12 atoms, 504 k-points): 19 s on 16 vCPUs (AMD EPYC).", "Together these used 16 vCPU-minutes."]}}